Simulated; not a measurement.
{"formula": "NdMgSn", "space_group": "I4/mmm", "property": "surface energy and work function", "of": {"face": "(0 0 1)", "termination": "Nd, with Sn at 0.52 Å beneath it as cut"}, "method": {"name": "r²SCAN on a slab", "program": "our DFT code", "known_error": "In our r²SCAN tests, work functions were 0.2 eV too low on average and up to 0.7 (37 faces of 16 crystals), and five elements' mean surface energies within 21% of measurement; compounds' are untested."}, "notes": ["The surface stress is rough: in our test on one face of a metal, it went from 0.8 to 1.9 N/m with the mesh and the thickness.", "The cut breaks 9.9 Nd–Sn (3.28 Å) bonds per nm², for the two new faces together.", "The slab is bare and stoichiometric. A learned potential (PET-OMat) chose its cut and starting positions, from which r²SCAN relaxed it. A reconstruction may have been missed, and no other thickness was tried.", "The values leave out spin–orbit coupling.", "The remaining notes are on the crystal's structure and ground state.", "Nd is calculated as trivalent, with its 4f electrons held in the core, so their moment and levels are left out. Its PAW file is pslibrary's, regenerated with an added f projector that was set by agreement with VASP.", "The ground state's values with spin–orbit coupling are our DFT code's without it, plus the changes that VASP finds in r²SCAN, since our DFT code can't add it with our PAW files that hold 4f electrons in the core."], "caution": "The crystal's structure or ground state is in some doubt; see the notes after the results.", "values": {"surface_energy_J_per_m2": 0.7, "work_function_eV": 2.95, "tensile_surface_stress_averaged_over_directions_N_per_m": 0.8, "outer_atoms_move_out_from_slab_middle_A": {"Nd": -0.09}}, "structure": {"cell": {"a": 4.501, "c": 16.217}, "sites": [["Nd", "4e", 0, 0, 0.1649], ["Mg", "4c", 0, 0.5, 0], ["Sn", "4e", 0, 0, 0.3669]], "relaxed_in": "r²SCAN", "starting_structure": "a calculated one from the Materials Project", "slab": {"atoms": 12, "thickness_A": 16.2, "surface_cell": {"a": 4.5, "b": 4.5, "gamma": 90.0}}}, "ground_state": {"method": "r²SCAN", "program": "our DFT code", "energy_above_hull_meV_per_atom": 0, "magnetic_order_without_4f_moments": "none"}, "notes_on_the_results": {"notes": ["The remaining notes are on the crystal's structure and ground state.", "Learned potentials relaxed some other structures of this formula and put them higher, and DFT didn't calculate them, so one may still be lower."]}, "run_times": {"this_property": ["The learned potential PET-OMat, first guess at the structure, which DFT may not use (6 atoms): 8 s on 4 vCPUs (Intel Xeon).", "The learned potential PET-OMat, screening and relaxations of candidate slabs, 3 runs (at most 112 atoms): from 32 s (1 face) to 1.8 min (12 faces) on 16 vCPUs, summing to 3.1 min.", "Our DFT code, r²SCAN relaxation in a fixed cell, 5 runs (cell with vacuum): from 13 s (12 atoms, 64 k-points, 4 steps) to 1.7 min (48 atoms, 24 k-points, 4 steps) on 16 vCPUs (AMD EPYC), summing to 5.6 min.", "Our DFT code, r²SCAN single point, 4 runs: from 32 s (12 atoms, 144 k-points, cell with vacuum) to 80 s (6 atoms, 1,260 k-points) on 4 vCPUs (AMD EPYC), summing to 3.6 min.", "Our DFT code, r²SCAN single point, 6 runs: from 30 s (12 atoms, 720 k-points) to 1.7 min (48 atoms, 48 k-points, cell with vacuum) on 16 vCPUs (AMD EPYC), summing to 7.5 min.", "Together these used 4.6 vCPU-hours.", "These runs were for 5 cuts of its faces together."]}}